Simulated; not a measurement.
{"formula": "Pb3TiO5", "space_group": "P2_1", "property": "elastic stiffness", "method": {"name": "r²SCAN, from the stresses under strains of about 1% with the atoms relaxed, at 0 K", "program": "dft", "known_error": "In our tests of r²SCAN on semiconductors and insulators without moments, the bulk modulus was typically 6% from the measured one (167 crystals), and the shear modulus 4%, mostly too high (57)."}, "notes": ["The constants are the independent ones, in Voigt's notation, with x along a and y in the plane of a and b.", "The first three moduli are a polycrystal's, as Hill's means of Reuss's and Voigt's bounds, and they give the sound speeds and the Debye temperature. The hydrostatic bulk modulus is a single crystal's, in the limit of zero pressure. The minimum conductivity is Cahill's estimate of what vibrations alone would carry in the same solid fully disordered, at high temperature, and isn't the crystal's.", "An elastically stable crystal can still have unstable vibrations.", "The values leave out spin–orbit coupling.", "The remaining notes are on the crystal's structure and ground state.", "In a wide-gap oxide of Ti, V, Nb, Ta, Mo or W, the gap in r²SCAN is typically 0 to 15% below the measured edge of absorption, by our tests.", "With spin–orbit coupling a gap in r²SCAN is usually too narrow, so it needn't be nearer the real one than the gap without."], "values": {"bulk_modulus_GPa": 25.0, "shear_modulus_GPa": 22.4, "young_modulus_GPa": 51.8, "poisson_ratio": 0.15, "elastically_stable": true, "elastic_constants_GPa": {"C11": 50.8, "C12": 17.5, "C13": 6.7, "C22": 42.0, "C23": 12.1, "C33": 62.1, "C44": 21.5, "C55": 26.2, "C66": 29.7, "C15": 6.5, "C25": 1.2, "C35": 3.0, "C46": 0.9}, "density_g_per_cm3": 7.66, "hydrostatic_bulk_modulus_GPa": 24.7, "bulk_modulus_bounds_GPa": [24.7, 25.3], "shear_modulus_bounds_GPa": [21.5, 23.4], "universal_anisotropy_index": 0.47, "bulk_over_shear_modulus": 1.11, "young_moduli_along_x_y_z_GPa": [42.1, 34.3, 58.3], "linear_compressibilities_along_x_y_z_per_TPa": [13.7, 14.8, 12.0], "longitudinal_sound_speed_km_per_s": 2.68, "transverse_sound_speed_km_per_s": 1.71, "mean_sound_speed_km_per_s": 1.88, "debye_temperature_K": 213, "minimum_lattice_thermal_conductivity_W_per_m_K": 0.49}, "structure": {"cell": {"a": 5.459, "b": 10.56, "c": 5.65, "beta": 93.63}, "sites": [["Pb", "2a", 0.0222, 0, 0.0096], ["Pb", "2a", 0.0091, 0.2711, 0.5024], ["Pb", "2a", 0.4727, 0.5167, 0.5488], ["Ti", "2a", 0.4714, 0.2793, 0.0465], ["O", "2a", 0.1436, 0.9558, 0.3947], ["O", "2a", 0.2014, 0.8154, 0.9011], ["O", "2a", 0.3266, 0.3598, 0.7862], ["O", "2a", 0.3191, 0.3471, 0.2959], ["O", "2a", 0.4117, 0.1117, 0.0399]], "relaxed_in": "r²SCAN", "starting_structure": "a calculated one from the Open Quantum Materials Database"}, "ground_state": {"method": "r²SCAN", "program": "dft", "energy_above_hull_meV_per_atom": 32, "magnetic_order": "none"}, "run_times": {"this_property": ["r²SCAN relaxation in a fixed cell for the elastic constants, 9 runs (18 atoms, 60 k-points): from 63 s (4 steps) to 5.9 min (6 steps) on 4 vCPUs, summing to 18 min."]}}